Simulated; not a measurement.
{"formula": "BaAlSi", "space_group": "P-6m2", "property": "Bader charges", "method": {"name": "r²SCAN, with Bader's analysis of the density", "program": "our DFT code", "known_error": "In our tests on over 100 crystals, our DFT code's and VASP's mean charges of an element differed by 0.01 e in the median, and by about 0.3 e at most, in perchlorates, where our DFT code's match a calculation with all the electrons."}, "notes": ["A Bader charge is not an oxidation state: in a salt it's usually smaller, and in an alloy it also counts how the atoms share the space.", "Our own script averages the atoms' charges, and gives any maximum of the density on a bond between two like atoms of a non-metal or metalloid to those atoms.", "Electrons between the atoms, as in an electride, count as an atom's unless the density has a maximum there."], "structure": {"cell": {"a": 4.308, "c": 5.206}, "sites": [["Ba", "1a", 0, 0, 0], ["Al", "1d", "1/3", "2/3", 0.5], ["Si", "1f", "2/3", "1/3", 0.5]], "relaxed_in": "r²SCAN", "starting_structure": "a calculated one from the Materials Project"}, "values": {"mean_charges_e": {"Ba": 1.16, "Al": 1.13, "Si": -2.29}, "mean_basin_volumes_Å3": {"Ba": 29.4, "Al": 15.8, "Si": 38.6}}, "ground_state": {"method": "r²SCAN", "program": "our DFT code", "energy_above_hull_meV_per_atom": 0, "magnetic_order": "none"}, "run_times": {"this_property": ["Our DFT code, r²SCAN single point with Bader charges (3 atoms, 3,328 k-points): 11 s on 4 vCPUs (AMD EPYC)."]}}